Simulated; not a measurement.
{"formula": "GaVO3", "space_group": "Pnma", "property": "vacancy", "of": {"defect": "Ga vacancy", "charge": 0}, "method": {"name": "r²SCAN+U (U = 1 eV on V) supercell, relaxed in a fixed cell", "program": "dft", "known_error": ""}, "notes": ["Only the neutral defect was calculated, though in a crystal with a gap a charged one may cost less.", "The remaining notes are on the crystal's structure and ground state.", "In our tests on oxides, the gap in r²SCAN with a U missed measured ones by 0.5 eV on average, and was about as often too wide as too narrow.", "r²SCAN+U can choose the wrong magnetic order, or give one to a crystal that really has none."], "caution": "The crystal's structure or ground state is in some doubt; see the notes after the results.", "values": {"formation_energy_with_its_atom_put_in_its_element_eV": null, "element_as": null, "change_of_net_moment_muB": null}, "structure": {"cell": {"a": 5.067, "b": 7.767, "c": 5.053}, "sites": [["Ga", "4c", 0.0117, 0.25, 0.4839], ["V", "4a", 0, 0, 0], ["O", "4c", 0.3758, 0.25, 0.3719], ["O", "8d", 0.1701, 0.5742, 0.3421]], "relaxed_in": "r²SCAN+U (U = 1 eV on V)", "starting_structure": "a calculated one from the Alexandria database"}, "ground_state": {"method": "r²SCAN+U", "program": "dft", "energy_above_hull_meV_per_atom": 109, "magnetic_order": "ferromagnetic"}, "notes_on_the_results": {"notes": ["Its energy isn't settled. The crystal itself has a lower form, into which the defect lets it relax. With the atom put back, the supercell of 80 atoms relaxes to 8 meV per atom under the crystal, or 0.65 eV in all. There O has moved furthest, by 0.50 Å, and to within 0.1 Å the space group is Pna2_1. In a supercell of 80 atoms that repeats every 10.1 Å, the calculation gave 3.19 eV for the vacancy, against α-Ga (space group Cmce). The vacancy is set against the supercell relaxed without it, which lies 0.65 eV under the undistorted crystal. The cell's net moment changed by −3.00 μB. A lone vacancy's energy in this crystal may be very different, so nothing here counts as a value. A learned potential (PET-OMat) finds the crystal itself ready to distort, as DFT does, so DFT started from the undistorted crystal. There was no general search for other minima, and one may be lower. Four further starting structures for DFT had a new bond between two of the vacancy's anions, or one anion moved into the empty site. Those gave no clearly lower form.", "The remaining notes are on the crystal's structure and ground state.", "The crystal lies 109 meV per atom above another structure of this formula, one from our own calculations in space group C2/c."]}, "run_times": {"this_property": ["The learned potential PET-OMat, relaxations of a supercell with a vacancy (79 atoms, 1 defect position): 79 s on 16 vCPUs (AMD EPYC).", "r²SCAN+U relaxation in a fixed cell, 17 runs (8 k-points, spin-polarised): from 73 s (79 atoms, 8 steps) to 16 min (79 atoms, 39 steps) on 16 vCPUs, summing to 2.0 h.", "r²SCAN+U single point, 2 runs (20 atoms, spin-polarised): 17 s (32 k-points) and 34 s (108 k-points) on 4 vCPUs (Intel Xeon).", "r²SCAN+U single point, 4 runs (3×3×3 k-mesh, spin-polarised): from 1.9 min (79 atoms) to 4.7 min (80 atoms) on 16 vCPUs, summing to 12 min.", "Together these used 36 vCPU-hours.", "Its runs, timed or not, include those on the perfect crystal, but not any shared ones behind its element's energy."]}}